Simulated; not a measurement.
{"formula": "SrAg2Zn", "space_group": "Pnma", "property": "relaxed structure and formation energy", "method": {"name": "r²SCAN", "program": "dft", "known_error": "On alloys and other crystals with few anions or none in our tests, it missed measured formation enthalpies by 0.05 eV per atom and volumes by 1.5% on average. Its competing phases and elements may have used any of our builds. Put on one zero, their energies agreed within 0.13 meV per atom in nine of ten, but about one magnetic run in fifty ended in another state."}, "notes": ["A learned potential took the relaxation's first steps, and DFT finished it. No distortion of lower symmetry was looked for, except any that an order of spins or orbitals brings, so the crystal may be unstable against one.", "The hull is built from a list of measured and predicted phases of these elements, in the same method. Most of those were relaxed by a learned potential and then loosely by DFT, which in a few left the potential's cell as it was.", "In our tests the cohesive energies of 22 transition metals missed by 0.4 eV per atom on average, and a compound carries its elements' errors in proportion.", "The states at the Fermi level are averaged over about 0.1 eV.", "The formation energy is relative to fcc Sr (ferromagnetic in r²SCAN, unlike the real metal; the moments lower that metal by about 8 meV per Sr atom), fcc Ag and hcp Zn.", "Our list of phases has no other structure of this formula, so none was compared."], "caution": "Some of these results are doubtful; see the notes after them.", "structure": {"cell": {"a": 8.189, "b": 7.379, "c": 5.92}, "sites": [["Sr", "4c", 0.0358, 0.25, 0.1302], ["Ag", "8d", 0.1706, 0.0593, 0.5947], ["Zn", "4c", 0.3758, 0.25, 0.8629]], "relaxed_in": "r²SCAN", "before_relaxation": {"source": "a calculated one from the Alexandria database", "space_group": "Pnma", "cell": {"a": 8.231, "b": 7.495, "c": 5.985}, "sites": [["Sr", "4c", 0.0352, 0.25, 0.1291], ["Ag", "8d", 0.173, 0.0592, 0.5957], ["Zn", "4c", 0.3784, 0.25, 0.8655]]}}, "values": {"formation_energy_eV_per_atom": -0.231, "energy_above_hull_meV_per_atom": 30, "cohesive_energy_eV_per_atom": 2.48, "band_gap_eV": 0.0, "states_at_fermi_level_per_eV_per_atom": 0.45, "unenhanced_sommerfeld_coefficient_mJ_per_K2_per_mol_of_atoms": 1.07, "density_g_per_cm3": 6.85, "volume_Å3_per_atom": 22.35, "magnetic_order": "none", "dimensions_of_bonding": 3, "is_polar": false, "nearest_neighbours_Å": {"Ag–Zn": 2.69, "Sr–Zn": 3.2}, "neighbours": {"Sr": "3 Zn (2 at 3.20 and 1 at 3.27 Å), 10 Ag at 3.27 to 3.64 Å and 2 Sr at 4.04 Å [2 more Zn at 4.00 Å]", "Ag": "3 Zn (1 at 2.69, 1 at 2.71 and 1 at 2.81 Å), 4 Ag (1 at 2.81, 1 at 3.14 and 2 at 3.35 Å) and 5 Sr at 3.27 to 3.64 Å [distorted anticuboctahedron]", "Zn": "6 Ag (2 at 2.69, 2 at 2.71 and 2 at 2.81 Å) and 3 Sr (2 at 3.20 and 1 at 3.27 Å)"}, "lowest_mixture_of_other_formulas": [{"formula": "SrAg2", "space_group": "Imma", "share_of_atoms": 0.607, "formation_energy_eV_per_atom": -0.287, "structure_is_from": "the Materials Project"}, {"formula": "Sr4Zn51", "space_group": "R-3", "share_of_atoms": 0.218, "formation_energy_eV_per_atom": -0.219, "structure_is_from": "the Materials Project"}, {"formula": "Sr2Ag6Zn3", "space_group": "R-3c", "share_of_atoms": 0.175, "formation_energy_eV_per_atom": -0.226, "structure_is_by_analogy": true}], "energy_above_that_mixture_meV_per_atom": 30}, "notes_on_the_results": {"notes": ["In a separate calculation of its elastic constants at 0 K, a strain lowered the structure's energy, so it came out mechanically unstable. These values are for it undistorted.", "The relaxed crystal is itself among the listed phases, one from Alexandria.", "No lower state came from starting with parallel spins."]}, "run_times": {"relaxation_and_ground_state": ["The learned potential PET-MAD, first guess at the structure, which DFT may not use (16 atoms): 12 s on 4 vCPUs (AMD EPYC).", "r²SCAN single point, 2 runs (16 atoms): 13 s (96 k-points, light settings) and 18 s (24 k-points, spin-polarised) on 4 vCPUs (AMD EPYC).", "r²SCAN single point, 3 runs (16 atoms): from 10 s to 13 s (both of those: 96 k-points, spin-polarised, light settings) on 16 vCPUs, summing to 33 s.", "r²SCAN relaxation (16 atoms, 120 k-points, 4 steps): 15 s on 16 vCPUs (AMD EPYC).", "r²SCAN single point with band energies (16 atoms, 120 k-points, bands at 142 k-points): 68 s on 16 vCPUs (Intel Xeon).", "Together these used 34 vCPU-minutes."]}}